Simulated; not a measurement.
{"series": "A free film of TiO2, 6 layers of cations thick, with 4 in each, at its crystal's own lattice, doped with 1 × (2 Sm for Ti and 1 O vacancy) in the cell", "what_changes": "the phase and its face", "about": "These values are gathered from the members' own records, and the series may have further members that aren't given here. A pair of members is compared in the methods that have both. The methods disagree on it if two put it in opposite orders, each by more than any stated margin, and it's otherwise too close to tell if one is within that margin. Signs are counted likewise. A percentage is null where the mean size is within the margin. Agreement between methods doesn't show that they're right.", "quantities": [{"quantity": "the segregation energy from the middle to the top layer, in eV for each atom of the first-named dopant", "methods_and_checks": ["Single points, in VASP unless another code is named, on r²SCAN+rVV10 structures that the learned potential PET-MAD searched, at 0 K with static nuclei. One-shot HSE06 is HSE06's energy and levels on r²SCAN+rVV10's orbitals, without self-consistency. Each member is in the lowest form that was found to keep its phase and its dopants' depth, and their sites in those needn't be alike. r²SCAN+rVV10's segregation energies, against 4 estimated from annealed surfaces (Y in ZrO2 and Al2O3, Ca in MgO and Mg in Al2O3): 143% off on average (our mark is 50%), and 3 are too large in size; 4 of 4 have the right sign. This missed our marks. Their trends across dopants, and the solution energies, are unchecked. A search with twice the effort, from another seed, found a lower form, by over 0.05 eV a cell, in 3 of 35 of the dopants' depths that keep their phase. The largest gain was 1.05 eV a cell, or 70% of their mean solution energy."], "members": [{"member": "anatase (I4₁/amd), (101)", "r²SCAN+rVV10": -0.372, "r²SCAN": -0.317, "PBEsol": -0.262, "LDA": -0.401, "one-shot HSE06": -0.313}, {"member": "rutile (P4₂/mnm), (110)", "note": "Its record lists doubts. With the dopants in the middle, the film is 1.0 Å thicker than undoped, so the values that count from there include that swelling, and needn't hold for dilute dopants.", "r²SCAN+rVV10": -0.449, "r²SCAN": -0.312, "PBEsol": -0.295, "LDA": -0.54, "one-shot HSE06": -0.32}], "agreement": {"margin": 0.03, "all methods": {"on_each_member's_sign": {"agree": 2, "disagree": 0}, "on_each_pair's_order": {"agree": 0, "disagree": 0, "too_close_to_tell": 1}}, "r²SCAN against r²SCAN+rVV10": {"on_each_member's_sign": {"agree": 2, "disagree": 0}, "on_each_pair's_order": {"agree": 0, "disagree": 0, "too_close_to_tell": 1}, "mean_difference": 0.096, "mean_absolute_difference_as_percent_of_the_mean_size": 23.4, "mean_absolute_difference_in_changes_between_members_as_percent_of_their_mean_size": 106.5}, "PBEsol against r²SCAN+rVV10": {"on_each_member's_sign": {"agree": 2, "disagree": 0}, "on_each_pair's_order": {"agree": 1, "disagree": 0}, "mean_difference": 0.132, "mean_absolute_difference_as_percent_of_the_mean_size": 32.2, "mean_absolute_difference_in_changes_between_members_as_percent_of_their_mean_size": 57.1}, "LDA against r²SCAN+rVV10": {"on_each_member's_sign": {"agree": 2, "disagree": 0}, "on_each_pair's_order": {"agree": 1, "disagree": 0}, "mean_difference": -0.06, "mean_absolute_difference_as_percent_of_the_mean_size": 14.6, "mean_absolute_difference_in_changes_between_members_as_percent_of_their_mean_size": 80.5}, "one-shot HSE06 against r²SCAN+rVV10": {"on_each_member's_sign": {"agree": 2, "disagree": 0}, "on_each_pair's_order": {"agree": 0, "disagree": 0, "too_close_to_tell": 1}, "mean_difference": 0.094, "mean_absolute_difference_as_percent_of_the_mean_size": 22.9, "mean_absolute_difference_in_changes_between_members_as_percent_of_their_mean_size": 90.9}}}, {"quantity": "the segregation energy from the middle to the second layer, in eV for each atom of the first-named dopant", "methods_and_checks": ["Single points, in VASP unless another code is named, on r²SCAN+rVV10 structures that the learned potential PET-MAD searched, at 0 K with static nuclei. One-shot HSE06 is HSE06's energy and levels on r²SCAN+rVV10's orbitals, without self-consistency. Each member is in the lowest form that was found to keep its phase and its dopants' depth, and their sites in those needn't be alike. r²SCAN+rVV10's segregation energies, against 4 estimated from annealed surfaces (Y in ZrO2 and Al2O3, Ca in MgO and Mg in Al2O3): 143% off on average (our mark is 50%), and 3 are too large in size; 4 of 4 have the right sign. This missed our marks. Their trends across dopants, and the solution energies, are unchecked. A search with twice the effort, from another seed, found a lower form, by over 0.05 eV a cell, in 3 of 35 of the dopants' depths that keep their phase. The largest gain was 1.05 eV a cell, or 70% of their mean solution energy."], "members": [{"member": "anatase (I4₁/amd), (101)", "r²SCAN+rVV10": -0.226, "r²SCAN": -0.216, "PBEsol": -0.188, "LDA": -0.194, "one-shot HSE06": -0.218}, {"member": "rutile (P4₂/mnm), (110)", "note": "Its record lists doubts. With the dopants in the middle, the film is 1.0 Å thicker than undoped, so the values that count from there include that swelling, and needn't hold for dilute dopants.", "r²SCAN+rVV10": -0.225, "r²SCAN": -0.206, "PBEsol": -0.248, "LDA": -0.299, "one-shot HSE06": -0.27}], "agreement": {"margin": 0.03, "all methods": {"on_each_member's_sign": {"agree": 2, "disagree": 0}, "on_each_pair's_order": {"agree": 0, "disagree": 0, "too_close_to_tell": 1}}, "r²SCAN against r²SCAN+rVV10": {"on_each_member's_sign": {"agree": 2, "disagree": 0}, "on_each_pair's_order": {"agree": 0, "disagree": 0, "too_close_to_tell": 1}, "mean_difference": 0.0145, "mean_absolute_difference_as_percent_of_the_mean_size": 6.4, "mean_absolute_difference_in_changes_between_members_as_percent_of_their_mean_size": null}, "PBEsol against r²SCAN+rVV10": {"on_each_member's_sign": {"agree": 2, "disagree": 0}, "on_each_pair's_order": {"agree": 0, "disagree": 0, "too_close_to_tell": 1}, "mean_difference": 0.0075, "mean_absolute_difference_as_percent_of_the_mean_size": 13.5, "mean_absolute_difference_in_changes_between_members_as_percent_of_their_mean_size": null}, "LDA against r²SCAN+rVV10": {"on_each_member's_sign": {"agree": 2, "disagree": 0}, "on_each_pair's_order": {"agree": 0, "disagree": 0, "too_close_to_tell": 1}, "mean_difference": -0.021, "mean_absolute_difference_as_percent_of_the_mean_size": 23.5, "mean_absolute_difference_in_changes_between_members_as_percent_of_their_mean_size": null}, "one-shot HSE06 against r²SCAN+rVV10": {"on_each_member's_sign": {"agree": 2, "disagree": 0}, "on_each_pair's_order": {"agree": 0, "disagree": 0, "too_close_to_tell": 1}, "mean_difference": -0.0185, "mean_absolute_difference_as_percent_of_the_mean_size": 11.8, "mean_absolute_difference_in_changes_between_members_as_percent_of_their_mean_size": null}}}, {"quantity": "the segregation energy from the second to the top layer, in eV for each atom of the first-named dopant", "methods_and_checks": ["Single points, in VASP unless another code is named, on r²SCAN+rVV10 structures that the learned potential PET-MAD searched, at 0 K with static nuclei. One-shot HSE06 is HSE06's energy and levels on r²SCAN+rVV10's orbitals, without self-consistency. Each member is in the lowest form that was found to keep its phase and its dopants' depth, and their sites in those needn't be alike. r²SCAN+rVV10's segregation energies, against 4 estimated from annealed surfaces (Y in ZrO2 and Al2O3, Ca in MgO and Mg in Al2O3): 143% off on average (our mark is 50%), and 3 are too large in size; 4 of 4 have the right sign. This missed our marks. Their trends across dopants, and the solution energies, are unchecked. A search with twice the effort, from another seed, found a lower form, by over 0.05 eV a cell, in 3 of 35 of the dopants' depths that keep their phase. The largest gain was 1.05 eV a cell, or 70% of their mean solution energy."], "members": [{"member": "anatase (I4₁/amd), (101)", "r²SCAN+rVV10": -0.146, "r²SCAN": -0.1, "PBEsol": -0.074, "LDA": -0.208, "one-shot HSE06": -0.095}, {"member": "rutile (P4₂/mnm), (110)", "note": "Its record lists doubts. With the dopants in the middle, the film is 1.0 Å thicker than undoped, so the values that count from there include that swelling, and needn't hold for dilute dopants.", "r²SCAN+rVV10": -0.224, "r²SCAN": -0.106, "PBEsol": -0.047, "LDA": -0.24, "one-shot HSE06": -0.05}], "agreement": {"margin": 0.03, "all methods": {"on_each_member's_sign": {"agree": 2, "disagree": 0}, "on_each_pair's_order": {"agree": 0, "disagree": 1}}, "r²SCAN against r²SCAN+rVV10": {"on_each_member's_sign": {"agree": 2, "disagree": 0}, "on_each_pair's_order": {"agree": 0, "disagree": 0, "too_close_to_tell": 1}, "mean_difference": 0.082, "mean_absolute_difference_as_percent_of_the_mean_size": 44.3, "mean_absolute_difference_in_changes_between_members_as_percent_of_their_mean_size": 92.3}, "PBEsol against r²SCAN+rVV10": {"on_each_member's_sign": {"agree": 2, "disagree": 0}, "on_each_pair's_order": {"agree": 0, "disagree": 0, "too_close_to_tell": 1}, "mean_difference": 0.124, "mean_absolute_difference_as_percent_of_the_mean_size": 67.3, "mean_absolute_difference_in_changes_between_members_as_percent_of_their_mean_size": 134.6}, "LDA against r²SCAN+rVV10": {"on_each_member's_sign": {"agree": 2, "disagree": 0}, "on_each_pair's_order": {"agree": 1, "disagree": 0}, "mean_difference": -0.039, "mean_absolute_difference_as_percent_of_the_mean_size": 21.1, "mean_absolute_difference_in_changes_between_members_as_percent_of_their_mean_size": 59.0}, "one-shot HSE06 against r²SCAN+rVV10": {"on_each_member's_sign": {"agree": 2, "disagree": 0}, "on_each_pair's_order": {"agree": 0, "disagree": 1}, "mean_difference": 0.112, "mean_absolute_difference_as_percent_of_the_mean_size": 60.8, "mean_absolute_difference_in_changes_between_members_as_percent_of_their_mean_size": 157.7}}}, {"quantity": "the solution energy in the middle, against the dopants' and the host's own compounds, in eV for each atom of the first-named dopant", "methods_and_checks": ["Single points, in VASP unless another code is named, on r²SCAN+rVV10 structures that the learned potential PET-MAD searched, at 0 K with static nuclei. One-shot HSE06 is HSE06's energy and levels on r²SCAN+rVV10's orbitals, without self-consistency. Each member is in the lowest form that was found to keep its phase and its dopants' depth, and their sites in those needn't be alike. r²SCAN+rVV10's segregation energies, against 4 estimated from annealed surfaces (Y in ZrO2 and Al2O3, Ca in MgO and Mg in Al2O3): 143% off on average (our mark is 50%), and 3 are too large in size; 4 of 4 have the right sign. This missed our marks. Their trends across dopants, and the solution energies, are unchecked. A search with twice the effort, from another seed, found a lower form, by over 0.05 eV a cell, in 3 of 35 of the dopants' depths that keep their phase. The largest gain was 1.05 eV a cell, or 70% of their mean solution energy."], "members": [{"member": "anatase (I4₁/amd), (101)", "r²SCAN+rVV10": 0.88, "r²SCAN": 0.88, "PBEsol": 0.875, "LDA": 0.989, "one-shot HSE06": 0.986}, {"member": "rutile (P4₂/mnm), (110)", "note": "Its record lists doubts. With the dopants in the middle, the film is 1.0 Å thicker than undoped, so the values that count from there include that swelling, and needn't hold for dilute dopants.", "r²SCAN+rVV10": 0.769, "r²SCAN": 0.648, "PBEsol": 0.571, "LDA": 0.734, "one-shot HSE06": 0.589}], "agreement": {"margin": 0.03, "all methods": {"on_each_member's_sign": {"agree": 2, "disagree": 0}, "on_each_pair's_order": {"agree": 1, "disagree": 0}}, "r²SCAN against r²SCAN+rVV10": {"on_each_member's_sign": {"agree": 2, "disagree": 0}, "on_each_pair's_order": {"agree": 1, "disagree": 0}, "mean_difference": -0.0605, "mean_absolute_difference_as_percent_of_the_mean_size": 7.3, "mean_absolute_difference_in_changes_between_members_as_percent_of_their_mean_size": 109.0}, "PBEsol against r²SCAN+rVV10": {"on_each_member's_sign": {"agree": 2, "disagree": 0}, "on_each_pair's_order": {"agree": 1, "disagree": 0}, "mean_difference": -0.102, "mean_absolute_difference_as_percent_of_the_mean_size": 12.3, "mean_absolute_difference_in_changes_between_members_as_percent_of_their_mean_size": 173.9}, "LDA against r²SCAN+rVV10": {"on_each_member's_sign": {"agree": 2, "disagree": 0}, "on_each_pair's_order": {"agree": 1, "disagree": 0}, "mean_difference": 0.037, "mean_absolute_difference_as_percent_of_the_mean_size": 8.7, "mean_absolute_difference_in_changes_between_members_as_percent_of_their_mean_size": 129.7}, "one-shot HSE06 against r²SCAN+rVV10": {"on_each_member's_sign": {"agree": 2, "disagree": 0}, "on_each_pair's_order": {"agree": 1, "disagree": 0}, "mean_difference": -0.037, "mean_absolute_difference_as_percent_of_the_mean_size": 17.3, "mean_absolute_difference_in_changes_between_members_as_percent_of_their_mean_size": 257.7}}}, {"quantity": "the solution energy in the top layer, against the dopants' and the host's own compounds, in eV for each atom of the first-named dopant", "methods_and_checks": ["Single points, in VASP unless another code is named, on r²SCAN+rVV10 structures that the learned potential PET-MAD searched, at 0 K with static nuclei. One-shot HSE06 is HSE06's energy and levels on r²SCAN+rVV10's orbitals, without self-consistency. Each member is in the lowest form that was found to keep its phase and its dopants' depth, and their sites in those needn't be alike. r²SCAN+rVV10's segregation energies, against 4 estimated from annealed surfaces (Y in ZrO2 and Al2O3, Ca in MgO and Mg in Al2O3): 143% off on average (our mark is 50%), and 3 are too large in size; 4 of 4 have the right sign. This missed our marks. Their trends across dopants, and the solution energies, are unchecked. A search with twice the effort, from another seed, found a lower form, by over 0.05 eV a cell, in 3 of 35 of the dopants' depths that keep their phase. The largest gain was 1.05 eV a cell, or 70% of their mean solution energy."], "members": [{"member": "anatase (I4₁/amd), (101)", "r²SCAN+rVV10": 0.508, "r²SCAN": 0.563, "PBEsol": 0.614, "LDA": 0.588, "one-shot HSE06": 0.672}, {"member": "rutile (P4₂/mnm), (110)", "note": "Its record lists doubts. With the dopants in the middle, the film is 1.0 Å thicker than undoped, so the values that count from there include that swelling, and needn't hold for dilute dopants.", "r²SCAN+rVV10": 0.319, "r²SCAN": 0.337, "PBEsol": 0.277, "LDA": 0.194, "one-shot HSE06": 0.269}], "agreement": {"margin": 0.03, "all methods": {"on_each_member's_sign": {"agree": 2, "disagree": 0}, "on_each_pair's_order": {"agree": 1, "disagree": 0}}, "r²SCAN against r²SCAN+rVV10": {"on_each_member's_sign": {"agree": 2, "disagree": 0}, "on_each_pair's_order": {"agree": 1, "disagree": 0}, "mean_difference": 0.0365, "mean_absolute_difference_as_percent_of_the_mean_size": 8.8, "mean_absolute_difference_in_changes_between_members_as_percent_of_their_mean_size": 19.6}, "PBEsol against r²SCAN+rVV10": {"on_each_member's_sign": {"agree": 2, "disagree": 0}, "on_each_pair's_order": {"agree": 1, "disagree": 0}, "mean_difference": 0.032, "mean_absolute_difference_as_percent_of_the_mean_size": 17.9, "mean_absolute_difference_in_changes_between_members_as_percent_of_their_mean_size": 78.3}, "LDA against r²SCAN+rVV10": {"on_each_member's_sign": {"agree": 2, "disagree": 0}, "on_each_pair's_order": {"agree": 1, "disagree": 0}, "mean_difference": -0.0225, "mean_absolute_difference_as_percent_of_the_mean_size": 24.8, "mean_absolute_difference_in_changes_between_members_as_percent_of_their_mean_size": 108.5}, "one-shot HSE06 against r²SCAN+rVV10": {"on_each_member's_sign": {"agree": 2, "disagree": 0}, "on_each_pair's_order": {"agree": 1, "disagree": 0}, "mean_difference": 0.057, "mean_absolute_difference_as_percent_of_the_mean_size": 25.9, "mean_absolute_difference_in_changes_between_members_as_percent_of_their_mean_size": 113.2}}}, {"quantity": "the change in the top's vacuum level over the bottom's, with the dopants in the top layer, in eV", "methods_and_checks": ["Single points, in VASP unless another code is named, on r²SCAN+rVV10 structures that the learned potential PET-MAD searched, at 0 K with static nuclei. One-shot HSE06 is HSE06's energy and levels on r²SCAN+rVV10's orbitals, without self-consistency. Each member is in the lowest form that was found to keep its phase and its dopants' depth, and their sites in those needn't be alike. It hasn't been checked against measurements. A search with twice the effort, from another seed, found a lower form, by over 0.05 eV a cell, in 3 of 35 of the dopants' depths that keep their phase. The largest gain was 1.05 eV a cell, or 70% of their mean solution energy. A doped film often has several nearly tied forms, and which is lowest can change the vacuum's step by 1 eV, or as much as its whole size."], "members": [{"member": "anatase (I4₁/amd), (101)", "r²SCAN+rVV10": -1.53, "r²SCAN": -1.55, "PBEsol": -1.51, "LDA": -1.51}, {"member": "rutile (P4₂/mnm), (110)", "note": "Its record lists doubts. With the dopants in the middle, the film is 1.0 Å thicker than undoped, so the values that count from there include that swelling, and needn't hold for dilute dopants.", "r²SCAN+rVV10": -0.39, "r²SCAN": -0.39, "PBEsol": -0.39, "LDA": -0.38}], "agreement": {"margin": 0.05, "all methods": {"on_each_member's_sign": {"agree": 2, "disagree": 0}, "on_each_pair's_order": {"agree": 1, "disagree": 0}}, "r²SCAN against r²SCAN+rVV10": {"on_each_member's_sign": {"agree": 2, "disagree": 0}, "on_each_pair's_order": {"agree": 1, "disagree": 0}, "mean_difference": -0.01, "mean_absolute_difference_as_percent_of_the_mean_size": 1.0, "mean_absolute_difference_in_changes_between_members_as_percent_of_their_mean_size": 1.8}, "PBEsol against r²SCAN+rVV10": {"on_each_member's_sign": {"agree": 2, "disagree": 0}, "on_each_pair's_order": {"agree": 1, "disagree": 0}, "mean_difference": 0.01, "mean_absolute_difference_as_percent_of_the_mean_size": 1.0, "mean_absolute_difference_in_changes_between_members_as_percent_of_their_mean_size": 1.8}, "LDA against r²SCAN+rVV10": {"on_each_member's_sign": {"agree": 2, "disagree": 0}, "on_each_pair's_order": {"agree": 1, "disagree": 0}, "mean_difference": 0.015, "mean_absolute_difference_as_percent_of_the_mean_size": 1.6, "mean_absolute_difference_in_changes_between_members_as_percent_of_their_mean_size": 0.9}}}]}